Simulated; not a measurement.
{"formula": "CaAgCl3", "space_group": "C2/m", "property": "spin–orbit splittings at the band edges", "method": {"name": "r²SCAN with spin–orbit coupling", "program": "dft", "known_error": "In our tests on 11 semiconductors with no atom heavier than tellurium, r²SCAN's split-off energies were typically 5% under the measured ones (in Carrier and Wei, arXiv:cond-mat/0403409), while its gaps are usually too narrow, and its spin splittings have had only one test against measurement (Sakano et al., arXiv:1205.3005)."}, "notes": ["The bands, and so the gap, were made self-consistent with spin–orbit coupling, with no atom moved.", "The crystal has an inversion, which with time reversal keeps every level twofold, so no band's spins are split.", "Coordinates of k are in the reciprocal axes of the conventional cell.", "The remaining notes are on the crystal's structure and ground state.", "r²SCAN+rVV10 puts Cu's and Ag's filled d levels too high, so such a compound's gap is typically 1 to 2 eV too narrow, and can close."], "structure": {"cell": {"a": 7.129, "b": 12.4, "c": 6.347, "beta": 113.17}, "sites": [["Ag", "4i", 0.0927, 0, 0.252], ["Ca", "4g", 0, 0.3315, 0], ["Cl", "4i", 0.267, 0, 0.7446], ["Cl", "8j", 0.2354, 0.3226, 0.7513]], "relaxed_in": "r²SCAN+rVV10", "starting_structure": "a calculated one from the Alexandria database"}, "values": {"r²SCAN_gap_without_the_coupling_eV": 3.67, "r²SCAN_gap_with_the_coupling_eV": 3.64, "valence_top_at": "near k = (0.11, 0, −0.44)", "conduction_bottom_at": "Γ", "valence_spin_splitting_meV": 0, "valence_spin_splitting_coefficient_α_eV_Å": 0, "conduction_spin_splitting_meV": 0, "conduction_spin_splitting_coefficient_α_eV_Å": 0}, "ground_state": {"method": "r²SCAN+rVV10", "program": "dft", "energy_above_hull_meV_per_atom": 35, "magnetic_order": "none"}, "notes_on_the_results": {"notes": ["Without the coupling, neither edge is a threefold level that lies clear of the other bands, so no split-off energy is given."]}, "run_times": {"this_property": ["r²SCAN single point, 2 runs (10 atoms): 7 s (36 k-points) and 31 s (160 k-points) on 4 vCPUs (Intel Xeon).", "r²SCAN single point with band energies (10 atoms, 36 k-points, bands at 98 k-points): 4 s on 16 vCPUs (AMD EPYC).", "r²SCAN single point with band energies (10 atoms, 36 k-points, bands at 31 k-points): 20 s on 4 vCPUs (Intel Xeon).", "r²SCAN+SOC single point with band energies (10 atoms, 36 k-points, with a search for the band edges over many further k-points): 8 s on 16 vCPUs (AMD EPYC).", "Together these used 7.1 vCPU-minutes."]}}